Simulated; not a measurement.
{"formula": "InWO4Cl", "space_group": "C2/m", "property": "effective masses", "method": {"name": "r²SCAN without spin–orbit coupling or phonons, as the bare bands' conductivity masses, averaged over each edge's carriers at 300 K", "program": "The DFT code and BoltzTraP2 26.3.1", "known_error": "We have no test on bands as narrow as its holes', whose masses depend strongly on the functional, and whose real carriers often hop as small polarons, while in our tests the electrons' masses of 12 semiconductors were 8% off HSE06's."}, "notes": ["A carrier's mass is the harmonic mean over directions.", "The distance to the next band is the least at one k-point, among the states within 0.1 eV of the edge.", "Coordinates of k are in the reciprocal axes of the conventional cell.", "The remaining notes are on the crystal's structure and ground state.", "In a wide-gap oxide of Ti, V, Nb, Ta, Mo or W, the gap in r²SCAN is typically 0 to 15% below the measured edge of absorption, by our tests."], "values": {"electron_mass_mₑ": 2.8, "electron_masses_by_direction_mₑ": {"along b": 1.7, "at 3° from c": 3.0, "at 3° from the normal to the bc plane": 7.0}, "electron_density_of_states_mass_mₑ": 3.4, "effective_density_of_conduction_states_at_300_K_per_cm3": 1.6e+20, "conduction_bottom_at": "zone-boundary point k = (0, 0, 0.5)", "distance_to_the_next_conduction_band_eV": 0.37, "hole_mass_mₑ": 5.8, "hole_masses_by_direction_mₑ": {"along b": 2.9, "at 6° from a": 8.7, "at 6° from the normal to the ab plane": 18}, "hole_density_of_states_mass_mₑ": 6.5, "effective_density_of_valence_states_at_300_K_per_cm3": 4.2e+20, "valence_top_at": "near k = (0.08, 0, 0.16)", "distance_to_the_next_valence_band_eV": 0.03}, "structure": {"cell": {"a": 9.276, "b": 7.095, "c": 9.352, "beta": 118.54}, "sites": [["In", "4i", 0.0422, 0, 0.2162], ["W", "4i", 0.3085, 0, 0.6708], ["O", "4i", 0.1294, 0, 0.6933], ["O", "4i", 0.2476, 0, 0.4595], ["O", "8j", 0.0702, 0.2979, 0.2365], ["Cl", "4i", 0.2061, 0, 0.0639]], "relaxed_in": "r²SCAN", "starting_structure": "a calculated one from the Alexandria database"}, "ground_state": {"method": "r²SCAN", "program": "dft", "energy_above_hull_meV_per_atom": 13, "magnetic_order": "none"}, "run_times": {"this_property": ["r²SCAN single point with band energies, 5 runs (14 atoms, 45 k-points): from 5 s (bands at 121 k-points) to 18 s (bands at 280 k-points) on 16 vCPUs, summing to 47 s.", "r²SCAN single point with band energies (14 atoms, 45 k-points, bands at 1 k-point): 8 s on 4 vCPUs (Intel Xeon).", "BoltzTraP2, band interpolation and Boltzmann transport (14 atoms, 7 bands, 426 irreducible k-points): 5 s on 4 vCPUs (AMD EPYC).", "Together these used 13 vCPU-minutes."]}}